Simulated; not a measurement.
{"title": "SiHCl₃(g) → SiHCl₂* + Cl*, at neighbouring atoms of two dimers in one row (bare Ge and bare Sn) on otherwise H-covered Ge(001)-2×1", "sort": "dissociative adsorption", "process": "epitaxy on Ge from the vapour, or its doping, pretreatment or contamination", "equation": "SiHCl₃(g) → SiHCl₂* + Cl*", "surface": "H-covered Ge(001)-2×1: rows of dimers, eight to a cell. Each dangling bond bears H, except at the reacting site. The site is neighbouring atoms of two dimers in one row (Ge and Sn), which are bare. What it costs to uncover a site isn't counted. In the equation, * marks a group on the surface.", "molecules": ["trichlorosilane"], "series": [{"series": "dissociative adsorption, as the reaction changes (crystal: Ge; face: (001)-2×1; cover of the other sites: H; at neighbouring atoms of two dimers in one row (bare Ge and bare Sn))", "what_changes": "the reaction", "here": "SiHCl₃(g) → SiHCl₂* + Cl*"}, {"series": "dissociative adsorption, as the site changes (reaction: SiHCl₃(g) → SiHCl₂* + Cl*; crystal: Ge; face: (001)-2×1; cover of the other sites: H; site's atoms: Ge and Sn)", "what_changes": "the site", "here": "at neighbouring atoms of two dimers in one row (bare Ge and bare Sn)"}], "method": {"slab": "The slab has 7 atomic layers, and was built at the bulk's r²SCAN+rVV10 lattice constants. Its lowest two layers are held, as is the underside's ending of H. The top's reconstruction and cover were chosen, and weren't tested against others. For this record DFT relaxed all but the 64 held atoms of the slab's 158 (SnGe₁₁₁H₄₆), in a periodic cell of 16.00 by 16.00 Å at 90° (2.56 nm²) that is 27.5 Å high.", "dft": "Plane-wave PAW DFT in our DFT code, with a cutoff of 510 eV (around which the plane waves fade out), the single k-point (0.25, 0.25), Gaussian smearing of 0.02 eV and a dipole correction. Each gas is one molecule in a box, at the same cutoff. Structures were converged on r²SCAN+rVV10's own forces, to 0.03 eV/Å unless a doubt says otherwise, by our optimiser, in which a learned potential only chooses the next point. Each energy is then a single point with a search for lower electronic states, magnetic ones included. The values in HSE06-D3(BJ), rev-vdW-DF2 and RPBE are such single points on r²SCAN+rVV10's structures, and not those methods' own minima or saddles. RPBE has no dispersion term, so can put a state that dispersion binds, as it does a large adsorbed molecule, far too high.", "search": "Paths were searched with the potential PET-MAD (PET-MAD-S 1.6, learned from r²SCAN without spin), with D3(BJ) added. From 2 choices of reacting atoms it relaxed 130 poses with the bonds half made, tried to climb from 23 of them to saddles, and drove the bonds from 10 other starts, and found 13 paths, repeats included. The choices were of these sorts: SiHCl₂ goes to the Ge atom and Cl to the Sn atom; SiHCl₂ goes to the Sn atom and Cl to the Ge atom. 6 of the lowest paths were then tried in DFT. The record gives one that runs downhill from the gas if there is one, and otherwise the lowest, preferring those without side reactions. Each saddle has a negative curvature in DFT, and was followed down on both sides. A lower path, or another reaction altogether, may exist. Any barrier between the gas and the path's start wasn't searched for in DFT.", "clusters": "A value “on a cluster” is the slab's in HSE06-D3(BJ), plus the named method's less HSE06-D3(BJ)'s on H15Cl3Ge8SiSn, which is cut from each structure around the reacting atoms, with H on its 12 cut bonds. A gas is its own cluster. Those runs are our DFT code's, all-electron and scalar-relativistic, with the functionals in x2c-TZVPPall with added diffuse functions, and with no counterpoise correction. Whatever the cluster leaves out, such as most of a molecule's binding by dispersion, stays the hybrid's. As a test of the cut, the change from r²SCAN+rVV10 to HSE06-D3(BJ) in the barrier differs by 0.03 eV between cluster and slab, or 6% of that value.", "zero_point_terms": "They are harmonic, from the vibrations of 14 atoms at and around the reacting bonds, with all the others held. Each is for r²SCAN+rVV10's own states, and needn't suit a method whose value is between others.", "warnings": "The optimiser's points go through the program's interface for dynamics, which can warn of a trajectory's energy whenever the search jumps to an unrelated structure. A real change of electronic state at a given structure shows against its single point, and is then listed as a doubt."}, "known_errors": ["This sort of step missed our check against measurements. Against 3 measured activation energies of hydrides' and HCl's sticking on Si(001) and Ge(001), with zero-point terms added and the lowest of our mechanisms for each, r²SCAN+rVV10 was off by 0.33 eV on average (98% of their mean size), and too low in each. On the same structures the error was 0.26 eV (77%) in HSE06-D3(BJ), 0.21 eV (62%) in rev-vdW-DF2, 0.19 eV (57%) in RPBE. An apparent activation energy of sticking is only a rough measure of the saddle's energy from the gas.", "In 94 random steps of this kind, a second search with two to four times the tries found a path more than 0.1 eV lower, or one with no barrier, in 6, where barriers averaged 1.0 eV. Six slower ones hadn't ended, and neither search can find a mechanism that wasn't among its routes.", "On our structures, mostly of non-metals, VASP's single points repeated 133 of r²SCAN+rVV10's barriers to 0.008 eV on average (1% of their mean size), and 159 reaction energies to 0.012 eV (1%). A finer k-mesh moved such values by under 0.01 eV on average (under 1%), and by 0.17 eV at most.", "Energies are electronic ones, extrapolated to no smearing, with no zero-point, thermal or entropy terms and no spin–orbit coupling. They hold for this slab and coverage, and the slab's size wasn't varied for this case."], "reacting_bonds": {"site_and_mechanism": "SiHCl₂ goes to the Ge atom and Cl to the Sn atom", "bonds_to_form": ["Si159–Ge11", "Cl160–Sn15"], "bonds_to_break": ["Si159–Cl160"]}, "outcome": "One saddle was found on the path.", "values": [{"quantity": "barrier", "definition": "The energy of the saddle less that of the adsorbed complex. The path itself starts 0.22 eV above the latter, and no barrier between those two was calculated.", "eV": {"r²SCAN+rVV10": 0.43, "HSE06-D3(BJ)": 0.45, "rev-vdW-DF2": 0.49, "RPBE": 0.42, "ωB97M-V on a cluster": 0.53}, "agreement": "The slab's 3 methods with dispersion span 0.06 eV, or 14% of r²SCAN+rVV10's value.", "zero_point_term_to_add_eV": {"r²SCAN+rVV10": -0.02}}, {"quantity": "saddle's energy from the gas", "definition": "The energy of the saddle less that of the reactants apart. It's negative where the saddle lies below the gas's level.", "eV": {"r²SCAN+rVV10": -0.07, "HSE06-D3(BJ)": -0.24, "rev-vdW-DF2": 0.06, "RPBE": 0.8, "ωB97M-V on a cluster": -0.13}, "agreement": "The slab's 3 methods with dispersion disagree on the sign, and span 0.30 eV. RPBE, without dispersion, has the opposite sign to r²SCAN+rVV10.", "zero_point_term_to_add_eV": {"r²SCAN+rVV10": -0.01}}, {"quantity": "reverse barrier", "definition": "The energy of the saddle less that of the path's end.", "eV": {"r²SCAN+rVV10": 1.59, "HSE06-D3(BJ)": 1.65, "rev-vdW-DF2": 1.32, "RPBE": 1.4, "ωB97M-V on a cluster": 1.71}, "agreement": "The slab's 3 methods with dispersion span 0.33 eV, or 21% of r²SCAN+rVV10's value.", "zero_point_term_to_add_eV": {"r²SCAN+rVV10": -0.02}}, {"quantity": "largest rise", "definition": "Each method's own largest rise from one state to a later one, between the reactants and the products, among the states that it calculated. In r²SCAN+rVV10 it's from the adsorbed complex to the saddle.", "eV": {"r²SCAN+rVV10": 0.43, "HSE06-D3(BJ)": 0.45, "rev-vdW-DF2": 0.49, "RPBE": 0.8, "ωB97M-V on a cluster": 0.53}, "agreement": "The slab's 3 methods with dispersion span 0.06 eV, or 14% of r²SCAN+rVV10's value.", "zero_point_term_to_add_eV": {"r²SCAN+rVV10": -0.02}}, {"quantity": "adsorption energy", "definition": "The energy of the adsorbed complex less that of the reactants apart. It's negative where the gas binds, before it reacts. Only places near the reacting sites were searched.", "eV": {"r²SCAN+rVV10": -0.5, "HSE06-D3(BJ)": -0.69, "rev-vdW-DF2": -0.44, "RPBE": 0.38, "ωB97M-V on a cluster": -0.66}, "agreement": "The slab's 3 methods with dispersion agree on the sign, and span 0.25 eV, or 50% of r²SCAN+rVV10's value. RPBE, without dispersion, has the opposite sign to r²SCAN+rVV10.", "zero_point_term_to_add_eV": {"r²SCAN+rVV10": 0.01}}, {"quantity": "reaction energy", "definition": "The energy of the path's end less that of the reactants apart. It's negative where the step releases energy. The product is the minimum in which this path ends, and may not be the lowest.", "eV": {"r²SCAN+rVV10": -1.66, "HSE06-D3(BJ)": -1.89, "rev-vdW-DF2": -1.27, "RPBE": -0.6, "ωB97M-V on a cluster": -1.84}, "agreement": "The slab's 3 methods with dispersion agree on the sign, and span 0.62 eV, or 37% of r²SCAN+rVV10's value. RPBE, without dispersion, has the same sign as r²SCAN+rVV10.", "zero_point_term_to_add_eV": {"r²SCAN+rVV10": 0.01}}, {"quantity": "reaction energy to the lowest product found", "definition": "The same equation's energy, to the lowest product of a separate search over sites and conformers, which a learned potential proposed and DFT relaxed. No path to that product was calculated. This case's series take this value. Its route or site, before it relaxed: SiHCl₂ goes to the Ge atom and Cl to the Sn atom. In it Ge11 is bonded to Si159, Ge27, Ge23 and Ge12; Sn15 is bonded to Cl160, Ge27, Ge31 and Ge16; Si159 is bonded to H163, Cl162, Cl161 and Ge11; Cl160 is bonded to Sn15.", "eV": {"r²SCAN+rVV10": -1.73, "HSE06-D3(BJ)": -1.97, "rev-vdW-DF2": -1.35, "RPBE": -0.69}, "agreement": "The slab's 3 methods with dispersion agree on the sign, and span 0.62 eV, or 36% of r²SCAN+rVV10's value. RPBE, without dispersion, has the same sign as r²SCAN+rVV10."}], "rate_constants": {"about": "log₁₀ of rates in s⁻¹ over one saddle at one site, by harmonic transition-state theory. Each takes its method's energies, and r²SCAN+rVV10's quantum vibrations of the atoms that the zero-point terms cover, with those under 50 cm⁻¹ raised to that. The spread is that of the methods with dispersion. It isn't the whole error, since tunnelling, other paths, anharmonic motion and the other atoms' entropy are left out. None is given where a barrier is too low for the theory, or from a molecule that the method binds by under 3kT. They haven't been checked against measurements, and aren't rates of growth or etching.", "tables": [{"of": "From the gas over the saddle. It's for a free site and an ideal gas at 1 Torr, and holds while adsorbed molecules mostly desorb again. None is given where they would mostly fill the site.", "rates": [{"celsius": 300, "log10_per_second": {"r²SCAN+rVV10": 0.8, "HSE06-D3(BJ)": 2.3, "rev-vdW-DF2": -0.2, "RPBE": -6.8, "ωB97M-V on a cluster": 1.4}, "spread_in_decades": 2.5}, {"celsius": 400, "log10_per_second": {"r²SCAN+rVV10": 0.9, "HSE06-D3(BJ)": 2.1, "rev-vdW-DF2": 0.0, "RPBE": -5.6, "ωB97M-V on a cluster": 1.3}, "spread_in_decades": 2.1}, {"celsius": 500, "log10_per_second": {"r²SCAN+rVV10": 0.9, "HSE06-D3(BJ)": 2.0, "rev-vdW-DF2": 0.1, "RPBE": -4.7, "ωB97M-V on a cluster": 1.3}, "spread_in_decades": 1.9}]}, {"of": "From the adsorbed complex over the saddle. The molecule can desorb instead, so this doesn't rank gases by how readily they react.", "rates": [{"celsius": 300, "log10_per_second": {"r²SCAN+rVV10": 8.2, "HSE06-D3(BJ)": 8.0, "rev-vdW-DF2": 7.6, "RPBE": null, "ωB97M-V on a cluster": 7.3}, "spread_in_decades": 0.9}, {"celsius": 400, "log10_per_second": {"r²SCAN+rVV10": 8.7, "HSE06-D3(BJ)": 8.5, "rev-vdW-DF2": 8.2, "RPBE": null, "ωB97M-V on a cluster": 7.9}, "spread_in_decades": 0.8}, {"celsius": 500, "log10_per_second": {"r²SCAN+rVV10": 9.1, "HSE06-D3(BJ)": 9.0, "rev-vdW-DF2": 8.7, "RPBE": null, "ωB97M-V on a cluster": 8.4}, "spread_in_decades": 0.7}]}, {"of": "Backwards from the path's end over the saddle.", "rates": [{"celsius": 300, "log10_per_second": {"r²SCAN+rVV10": -1.5, "HSE06-D3(BJ)": -2.0, "rev-vdW-DF2": 0.9, "RPBE": 0.2, "ωB97M-V on a cluster": -2.5}, "spread_in_decades": 3.4}, {"celsius": 400, "log10_per_second": {"r²SCAN+rVV10": 0.6, "HSE06-D3(BJ)": 0.1, "rev-vdW-DF2": 2.6, "RPBE": 2.0, "ωB97M-V on a cluster": -0.3}, "spread_in_decades": 2.9}, {"celsius": 500, "log10_per_second": {"r²SCAN+rVV10": 2.1, "HSE06-D3(BJ)": 1.7, "rev-vdW-DF2": 3.9, "RPBE": 3.3, "ωB97M-V on a cluster": 1.3}, "spread_in_decades": 2.6}]}]}, "states": {"about": "All of these are r²SCAN+rVV10's, unless a key names another method. An atom's number is its place in the cell, and a bonded neighbour is any atom within about 1.3 times the sum of the covalent radii, which at a saddle can be a mere contact. Energies count from the surface before the step, with any arriving gas far away. An imaginary wavenumber is from DFT's curvature along a direction that the optimiser's model gave, so its size is a lower limit. Stiff vibrations are the harmonic ones above 1300 cm⁻¹, of the atoms around the reacting bonds alone. Bader's charges are left out where their basins were doubtful, and on a slab with covalent bonds between like atoms, where their signs can mislead. Löwdin's are on another scale, and are too positive by the electrons that their orbitals miss, as their mean shows. A slab's gap and edges are those of the whole thin slab at its k-points, surface states and underside included, so they aren't the material's own. Those points omit Γ, so they can overstate even the slab's gap, and serve only to compare states. Where a molecule has no bound empty level, its LUMO is a state of its box. The dipole is the whole cell's, and is positive where its positive end is on top.", "in_order": [{"state": "the surface before the step", "is": "a minimum", "stiff_vibrations_per_cm": [2020, 2049], "bonded_neighbours_Å": {"Ge11": "Ge27 2.40, Ge23 2.41, Ge12 2.50", "Sn15": "Ge31 2.71, Ge27 2.72, Ge16 2.77"}, "loewdin_charges_e": {"Ge11": 0.2, "Sn15": 0.08, "mean of all atoms": 0.03}, "gap_eV": {"r²SCAN+rVV10": 0.88, "HSE06-D3(BJ)": 1.23}, "band_edges_from_the_vacuum_eV": {"r²SCAN+rVV10": {"highest_filled": -5.06, "lowest_empty": -4.17}, "HSE06-D3(BJ)": {"highest_filled": -5.19, "lowest_empty": -3.97}}, "dipole_e_Å": 0.15}, {"state": "the arriving gas", "is": "a molecule of SiHCl₃", "lengths_Å": {"Si159–Cl160": 2.03}, "stiff_vibrations_per_cm": [2303], "bonded_neighbours_Å": {"Si159": "H163 1.47, Cl162 2.03, Cl160 2.03, Cl161 2.03", "Cl160": "Si159 2.03"}, "loewdin_charges_e": {"Si159": 1.09, "Cl160": -0.22, "mean of all atoms": 0.07}, "homo_lumo_gap_eV": {"r²SCAN+rVV10": 7.45, "HSE06-D3(BJ)": 8.21}}, {"state": "the adsorbed complex", "is": "a minimum off the path, the lowest that was found with the gas whole, which may lie at another site", "energy_eV": -0.5, "lengths_Å": {"Si159–Cl160": 2.06, "Cl160–Ge11": 2.98, "Si159–Ge11": 3.65}, "stiff_vibrations_per_cm": [2018, 2047, 2286], "bonded_neighbours_Å": {"Ge11": "Ge27 2.42, Ge23 2.42, Ge12 2.50", "Si159": "H163 1.47, Cl162 2.02, Cl161 2.03, Cl160 2.06", "Cl160": "Si159 2.06"}, "loewdin_charges_e": {"Ge11": 0.19, "Si159": 1.05, "Cl160": -0.16, "mean of all atoms": 0.03}, "gap_eV": {"r²SCAN+rVV10": 1.17, "HSE06-D3(BJ)": 1.52}, "dipole_e_Å": 0.23}, {"state": "the path's start", "is": "a minimum", "energy_eV": -0.28, "lengths_Å": {"Si159–Ge11": 4.07, "Cl160–Sn15": 3.06, "Si159–Cl160": 2.07}}, {"state": "the saddle", "is": "a saddle", "energy_eV": -0.07, "lengths_Å": {"Si159–Ge11": 2.74, "Cl160–Sn15": 2.94, "Si159–Cl160": 2.15}, "angles_deg": {"Cl160–Si159–Ge11": 87, "Si159–Cl160–Sn15": 106}, "imaginary_wavenumber_per_cm": 40, "stiff_vibrations_per_cm": [2039, 2062, 2154], "bonded_neighbours_Å": {"Ge11": "Ge27 2.46, Ge23 2.49, Ge12 2.54, Si159 2.74", "Sn15": "Ge27 2.59, Ge31 2.62, Ge16 2.67, Cl160 2.94", "Si159": "H163 1.48, Cl161 2.06, Cl162 2.11, Cl160 2.15, Ge11 2.74", "Cl160": "Si159 2.15, Sn15 2.94"}, "loewdin_charges_e": {"Ge11": -0.09, "Sn15": 0.44, "Si159": 0.94, "Cl160": -0.19, "mean of all atoms": 0.03}, "gap_eV": {"r²SCAN+rVV10": 1.22, "HSE06-D3(BJ)": 1.58}, "dipole_e_Å": -0.21}, {"state": "the path's end", "is": "a minimum", "energy_eV": -1.66, "lengths_Å": {"Si159–Ge11": 2.37, "Cl160–Sn15": 2.37, "Si159–Cl160": 4.32}, "stiff_vibrations_per_cm": [2063, 2067, 2228], "bonded_neighbours_Å": {"Ge11": "Si159 2.37, Ge27 2.44, Ge23 2.44, Ge12 2.50", "Sn15": "Cl160 2.37, Ge31 2.61, Ge27 2.62, Ge16 2.67", "Si159": "H163 1.48, Cl161 2.05, Cl162 2.05, Ge11 2.37", "Cl160": "Sn15 2.37"}, "loewdin_charges_e": {"Ge11": -0.06, "Sn15": 0.55, "Si159": 0.82, "Cl160": -0.33, "mean of all atoms": 0.03}, "gap_eV": {"r²SCAN+rVV10": 1.77, "HSE06-D3(BJ)": 2.16}, "dipole_e_Å": -0.18}]}, "structures": {"about": "Positions in Å of the reacting groups and the atoms that hold them, with the vacuum along +z. The slab is periodic in its plane, so two bonded atoms may be printed a cell apart. The minima and saddles are r²SCAN+rVV10's.", "the path's start": "Ge11 8.60 7.91 15.79; Ge12 11.15 7.98 15.40; Sn15 8.83 11.90 15.12; Ge16 11.48 11.98 15.33; Ge23 8.15 6.09 14.13; Ge27 8.07 9.64 14.08; Ge31 8.05 14.14 14.06; Si159 6.58 10.49 18.21; Cl160 8.47 11.34 18.11; Cl161 6.70 8.76 19.24; Cl162 5.40 11.79 19.21; H163 6.10 10.29 16.84", "the saddle": "Ge11 8.67 8.01 15.61; Ge12 11.20 8.00 15.38; Sn15 8.82 11.89 15.18; Ge16 11.48 11.98 15.35; Ge23 8.12 6.08 14.15; Ge27 8.10 9.73 13.94; Ge31 8.03 14.14 14.10; Si159 6.96 9.05 17.47; Cl160 8.41 10.60 17.78; Cl161 7.24 7.36 18.60; Cl162 5.47 9.97 18.65; H163 6.18 9.09 16.21", "the path's end": "Ge11 8.79 7.94 15.34; Ge12 11.29 7.98 15.32; Sn15 8.76 12.04 15.47; Ge16 11.43 12.01 15.40; Ge23 8.12 5.97 14.06; Ge27 8.07 9.91 14.10; Ge31 8.09 14.10 14.04; Si159 8.00 8.03 17.57; Cl160 7.91 12.35 17.66; Cl161 9.36 9.01 18.74; Cl162 6.22 9.06 17.58; H163 7.74 6.72 18.19"}, "run_times": ["relaxations with the learned potential PET-MAD and D3(BJ) (158 atoms): 47 s on 8 vCPUs (AMD EPYC).", "r²SCAN+rVV10 relaxation in our DFT code, with the learned potential PET-MAD choosing the steps, 12 runs (158 to 163 atoms): 130 to 2,002 s each on 16 vCPUs (AMD EPYC, Intel Xeon).", "r²SCAN+rVV10 single point in our DFT code, with a search for lower electronic states, 13 runs (158 to 163 atoms): 274 to 887 s each on 16 vCPUs (AMD EPYC, Intel Xeon).", "search for the step's paths with the learned potential PET-MAD and D3(BJ) (163 atoms): 7,220 s on 16 vCPUs (Intel Xeon).", "r²SCAN+rVV10 relaxation of a molecule in our DFT code, with the learned potential PET-MAD choosing the steps (5 atoms): 15 s on 8 vCPUs (AMD EPYC).", "r²SCAN+rVV10 single point of a molecule in our DFT code, with a search for lower electronic states (5 atoms): 18 s on 8 vCPUs (AMD EPYC).", "r²SCAN+rVV10 search for saddles and their ends in our DFT code, with the learned potential PET-MAD choosing the steps (163 atoms): 14,797 s on 16 vCPUs (Intel Xeon).", "search for the lowest product with the learned potential PET-MAD and D3(BJ) (163 atoms): 364 s on 16 vCPUs (Intel Xeon).", "rev-vdW-DF2 single point in our DFT code, with a search for lower electronic states, 2 runs (158 to 163 atoms): 180 to 423 s each on 16 vCPUs (AMD EPYC, AMD EPYC 9755).", "RPBE single point in our DFT code, with a search for lower electronic states, 2 runs (158 to 163 atoms): 170 to 274 s each on 16 vCPUs (AMD EPYC, Intel Xeon).", "HSE06-D3(BJ) single point in our DFT code, with a search for lower electronic states, 2 runs (158 to 163 atoms): 39 to 44 s each on one H100.", "ωB97M-V single point in our DFT code, with a search for lower electronic states (163 atoms): 134 s on one H100.", "rev-vdW-DF2 single point of a molecule in our DFT code, with a search for lower electronic states (5 atoms): 12 s on 8 vCPUs (AMD EPYC).", "RPBE single point of a molecule in our DFT code, with a search for lower electronic states (5 atoms): 7 s on 8 vCPUs (AMD EPYC).", "HSE06-D3(BJ) single point of a molecule in our DFT code, with a search for lower electronic states (5 atoms): 16 s on 8 vCPUs (AMD EPYC).", "rev-vdW-DF2 single points on 3 structures in our DFT code, with a search for lower electronic states (163 atoms): 2,687 s on 16 vCPUs (Intel Xeon).", "RPBE single points on 3 structures in our DFT code, with a search for lower electronic states (163 atoms): 536 s on 16 vCPUs (AMD EPYC).", "HSE06-D3(BJ) single points on 3 structures in our DFT code, with a search for lower electronic states (163 atoms): 135 s on one H100.", "r²SCAN+rVV10 force constants by finite differences in our DFT code, 4 runs (158 to 163 atoms): 2,785 to 7,289 s each on 16 vCPUs (AMD EPYC 9755, Intel Xeon).", "r²SCAN+rVV10 force constants by finite differences in our DFT code (5 atoms): 65 s on 8 vCPUs (AMD EPYC).", "single points of a molecule or a capped cluster in HSE06-D3(BJ), ωB97M-V, r²SCAN+rVV10, in a triple-zeta basis, in our DFT code, 2 runs (5 to 23 atoms): 5 to 56 s each on 8 vCPUs (AMD EPYC, Intel Xeon).", "single points of a molecule or a capped cluster in HSE06-D3(BJ), ωB97M-V, r²SCAN+rVV10, in a triple-zeta basis, in our DFT code, 3 runs (28 atoms): 47 to 93 s each on 16 vCPUs (AMD EPYC, Intel Xeon)."]}